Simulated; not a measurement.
{"formula": "Ba3Ir2H12", "space_group": "P-3m1", "property": "effective masses", "method": {"name": "r²SCAN without spin–orbit coupling or phonons, as the bare bands' conductivity masses, averaged over each edge's carriers at 300 K", "program": "The DFT code and BoltzTraP2 26.3.1"}, "notes": ["A carrier's mass is the harmonic mean over directions.", "The distance to the next band is the least at one k-point, among the states within 0.1 eV of the edge.", "Spin–orbit coupling on its heavy atoms can change the masses markedly.", "Coordinates of k are in the reciprocal axes of the conventional cell.", "The remaining notes are on the crystal's structure and ground state.", "The gap in r²SCAN is typically 20 to 30% too narrow, by our tests.", "With spin–orbit coupling a gap in r²SCAN is usually too narrow, so it needn't be nearer the real one than the gap without."], "caution": "Some of these results are doubtful; see the notes after them.", "structure": {"cell": {"a": 5.48, "c": 8.887}, "sites": [["Ba", "1a", 0, 0, 0], ["Ba", "2d", "1/3", "2/3", 0.3592], ["Ir", "2d", "1/3", "2/3", 0.7596], ["H", "6i", 0.1867, 0.8133, 0.6528], ["H", "6i", 0.4733, 0.5267, 0.8716]], "relaxed_in": "r²SCAN", "starting_structure": "a calculated one from the Materials Project"}, "values": {"electron_mass_mₑ": 1.2, "electron_masses_by_direction_mₑ": {"in the ab plane": 1.2, "along c": 1.2}, "electron_density_of_states_mass_mₑ": 2.4, "effective_density_of_conduction_states_at_300_K_per_cm3": 9.3e+19, "conduction_bottom_at": "K", "distance_to_the_next_conduction_band_eV": 0.69, "hole_mass_mₑ": 18, "hole_masses_by_direction_mₑ": {"in the ab plane": 26, "along c": 12}, "hole_density_of_states_mass_mₑ": 30, "effective_density_of_valence_states_at_300_K_per_cm3": 4.1e+21, "valence_top_at": "near k = (0.14, 0.06, 0)", "distance_to_the_next_valence_band_eV": 0.0}, "ground_state": {"method": "r²SCAN", "program": "dft", "energy_above_hull_meV_per_atom": 0, "magnetic_order": "none"}, "notes_on_the_results": {"notes": ["HSE06 puts the valence top at L, so the holes' masses may differ from these."], "on_the_method": {"known_error": "We have no test on bands as narrow as its holes', whose masses depend strongly on the functional, and whose real carriers often hop as small polarons."}}, "run_times": {"this_property": ["r²SCAN single point with band energies, 2 runs (17 atoms, 75 k-points): 6 s (bands at 1 k-point) and 10 s (bands at 38 k-points) on 4 vCPUs (AMD EPYC).", "r²SCAN single point with band energies, 4 runs (17 atoms, 75 k-points): from 8 s (bands at 233 k-points) to 15 s (bands at 320 k-points) on 16 vCPUs (AMD EPYC), summing to 42 s.", "BoltzTraP2, band interpolation and Boltzmann transport (17 atoms, 8 bands, 492 irreducible k-points): 8 s on 4 vCPUs (AMD EPYC).", "Together these used 13 vCPU-minutes."]}}